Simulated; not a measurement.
{"formula": "BaSrZn2Sn2", "space_group": "P-3m1", "property": "surface energy and work function", "of": {"face": "(0 0 0 1)", "termination": "half a plane of Ba, with ZnSn at 2.52 Å beneath it as cut"}, "method": {"name": "r²SCAN on a slab", "program": "dft", "known_error": "In our r²SCAN tests, work functions were 0.2 eV too low on average and up to 0.7 (37 faces of 16 crystals), and five elements' mean surface energies within 21% of measurement; compounds' are untested."}, "notes": ["The surface stress is rough: in our test on one face of a metal, it went from 0.8 to 1.9 N/m with the mesh and the thickness.", "The cut leaves half of one plane on each side, and a face that ends in a whole plane can have very different values.", "The cut breaks 16.0 Ba–Sn (3.66 Å) and 16.0 Ba–Zn (3.70 Å) bonds per nm², for the two new faces together.", "The slab is bare and stoichiometric. A learned potential (PET-OMat) chose its cut and starting positions, from which r²SCAN relaxed it. A reconstruction may have been missed, and no other thickness was tried.", "The values leave out spin–orbit coupling."], "caution": "Some of these results are doubtful; see the notes after them.", "values": {"surface_energy_J_per_m2": 0.76, "work_function_eV": 1.28, "tensile_surface_stress_averaged_over_directions_N_per_m": -0.1, "outer_atoms_move_out_from_slab_middle_A": {"Ba": -0.44}}, "structure": {"cell": {"a": 4.652, "c": 9.57}, "sites": [["Ba", "1a", 0, 0, 0], ["Sr", "1b", 0, 0, 0.5], ["Zn", "2d", "1/3", "2/3", 0.2667], ["Sn", "2d", "1/3", "2/3", 0.74]], "relaxed_in": "r²SCAN", "starting_structure": "a calculated one from the Open Quantum Materials Database", "slab": {"atoms": 24, "thickness_A": 19.1, "surface_cell": {"a": 4.65, "b": 8.06, "gamma": 90.0}}}, "ground_state": {"method": "r²SCAN", "program": "dft", "energy_above_hull_meV_per_atom": 0, "magnetic_order": "none"}, "notes_on_the_results": {"notes": ["A work function as low as this is doubtful, and the real one is probably higher.", "Another cut of this face gives 0.82 J/m²."]}, "run_times": {"this_property": ["The learned potential PET-OMat, first guess at the structure, which DFT may not use (6 atoms): 11 s on 4 vCPUs (AMD EPYC).", "The learned potential PET-OMat, screening and relaxations of candidate slabs, 3 runs (at most 112 atoms): from 54 s (1 face) to 5.1 min (13 faces) on 16 vCPUs (AMD EPYC), summing to 7.1 min.", "r²SCAN relaxation in a fixed cell, 4 runs (cell with vacuum): from 95 s (24 atoms, 40 k-points, 4 steps) to 8.2 min (30 atoms, 24 k-points, 19 steps) on 16 vCPUs, summing to 14 min.", "r²SCAN single point, 5 runs: from 37 s (12 atoms, 588 k-points) to 98 s (24 atoms, 72 k-points, cell with vacuum) on 16 vCPUs, summing to 5.1 min.", "r²SCAN single point, 2 runs (6 atoms): 61 s (1,224 k-points) and 80 s (1,320 k-points) on 4 vCPUs (AMD EPYC).", "Together these used 7.2 vCPU-hours.", "These runs were for 4 cuts of its faces together."]}}